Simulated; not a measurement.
{"formula": "Li5NCl2", "space_group": "R-3m", "property": "dielectric response", "method": {"name": "r²SCAN perturbation theory, at 0 K", "program": "dft", "known_error": "In our tests against measurements, in r²SCAN, electronic permittivities of main-group and closed-shell compounds were typically 4% too high (65 crystals), and static ones under 20 were 4% off (85, mostly measured at room temperature)."}, "notes": ["The indices and the reflectance, at normal incidence, hold well below the gap and above the vibrations, and the polarisability is by Clausius and Mossotti's relation. A single permittivity is a mean over directions, and the single index and the reflectance follow from the mean electronic permittivity. The principal indices are listed lowest first, and the birefringence is their spread.", "Tensors have x along a and y in the plane of a and b, and a Born tensor is that of the atom at its site's listed position, with a row for each direction of the field. An element's sites are numbered in the structure's order.", "The listed frequencies are harmonic, at Γ and transverse, with each degenerate set given once. Stability away from Γ wasn't calculated.", "The remaining notes are on the crystal's structure and ground state.", "The gap in r²SCAN is typically 20 to 30% too narrow, by our tests."], "structure": {"cell": {"a": 3.623, "c": 28.568}, "sites": [["Li", "3a", 0, 0, 0], ["Li", "6c", 0, 0, 0.1741], ["Li", "6c", 0, 0, 0.4333], ["N", "3b", 0, 0, 0.5], ["Cl", "6c", 0, 0, 0.2817]], "relaxed_in": "r²SCAN", "starting_structure": "a calculated one from the Materials Project"}, "values": {"static_permittivity": 9.77, "electronic_permittivity": 3.38, "ionic_permittivity": 6.39, "refractive_index": 1.84, "principal_refractive_indices": [1.825, 1.847, 1.847], "birefringence": 0.021, "reflectance_below_the_gap": 0.087, "electronic_polarisability_Å3_per_formula_unit": 11.4, "static_permittivity_tensor": [[10.5, 0, 0], [0, 10.5, 0], [0, 0, 8.33]], "electronic_permittivity_tensor": [[3.41, 0, 0], [0, 3.41, 0], [0, 0, 3.33]], "born_charges_e": [{"site": "Li1", "mean": 1.23, "tensor": [[1.18, 0, 0], [0, 1.18, 0], [0, 0, 1.32]]}, {"site": "Li2", "mean": 0.73, "tensor": [[0.87, 0, 0], [0, 0.87, 0], [0, 0, 0.47]]}, {"site": "Li3", "mean": 1.01, "tensor": [[0.99, 0, 0], [0, 0.99, 0], [0, 0, 1.05]]}, {"site": "N", "mean": -2.25, "tensor": [[-2.57, 0, 0], [0, -2.57, 0], [0, 0, -1.62]]}, {"site": "Cl", "mean": -1.23, "tensor": [[-1.16, 0, 0], [0, -1.16, 0], [0, 0, -1.37]]}], "infrared_active_frequencies_cm-1": [119, 156, 197, 297, 326, 414, 487, 666], "permittivity_that_each_adds": [0.18, 0.98, 2.2, 1.35, 0.55, 1.0, 0.0, 0.13], "other_optical_frequencies_cm-1": [104, 181, 222, 268, 568, 595], "highest_polar_longitudinal_frequency_cm-1": 712}, "ground_state": {"method": "r²SCAN", "program": "dft", "energy_above_hull_meV_per_atom": 0, "magnetic_order": "none"}, "notes_on_the_results": {"notes": ["Of the 6.39 that the ions add to the mean permittivity, 2.20 comes from the vibration at 197 cm⁻¹ (kinetic energy 90% Li and 10% Cl), 1.35 from that at 297 cm⁻¹ (84% Li and 15% N) and 1.00 from that at 414 cm⁻¹ (56% Li and 44% N). The lowest vibration that adds 0.1 or more is at 119 cm⁻¹ (41% Li, 30% Cl and 29% N), and adds 0.18. The polar vibrations' mean frequency, weighted by what each adds and taken over inverse squares, is 217 cm⁻¹.", "The lowest optical vibration's kinetic energy is 97% Cl, and the highest one's 57% N and 43% Li.", "The structure's symmetry forbids piezoelectricity."]}, "run_times": {"this_property": ["r²SCAN DFPT Γ-point phonons, permittivity and Born charges with their ground state (8 atoms, 169 k-points, further k-points of its own for the field's response): 11 s on 16 vCPUs (AMD EPYC)."]}}